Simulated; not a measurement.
{"formula": "ZnB12O14(OH)10", "space_group": "P2_1/c", "property": "relaxed structure and ground state", "method": {"name": "HSEsol", "program": "dft", "in_general": "The crystal is relaxed with density functional theory in a plane-wave PAW code, using HSEsol, a hybrid of PBEsol with a quarter of exact exchange at short range, with spin. DFT starts from a learned potential's guess (PET-MAD or PET-OMat) where that lies near the starting structure, and from the starting structure too where the guess goes far. A few collinear magnetic orders are tried wherever a moment survives, and the relaxation keeps the starting symmetry unless such an order lowers it. All this is at 0 K, for perfectly ordered crystals, without zero-point energy, spin–orbit coupling, a Hubbard U or long-range dispersion forces. Here r²SCAN relaxes each crystal first and searches its magnetic orders. HSEsol then relaxes it again on a coarser k-mesh, and its energy is corrected to the usual mesh by the change that r²SCAN shows between the two. In HSE06, where we tested it, that leaves an error of about 2 meV per atom in an insulator, and up to 20 in a metal. Where both functionals give a crystal no moments and a gap of over 0.15 eV, and r²SCAN shows that the coarser mesh displaces its structure, that is corrected in the same way.", "caveats": ["HSEsol keeps HSE06's screening length, which HSE06's authors chose partly by its agreement with 13 solids' measured band gaps, and this crystal may have been among them."]}, "structure": {"cell": {"a": 11.444, "b": 8.542, "c": 8.616, "beta": 101.99}, "sites": [["Zn", "2a", 0, 0, 0], ["H", "4e", 0.1841, 0.1168, 0.3494], ["H", "4e", 0.2117, 0.6373, 0.5013], ["H", "4e", 0.2511, 0.5981, 0.0557], ["H", "4e", 0.3251, 0.2249, 0.6997], ["H", "4e", 0.4112, 0.0964, 0.9272], ["B", "4e", 0.0235, 0.2505, 0.755], ["B", "4e", 0.0847, 0.5147, 0.2047], ["B", "4e", 0.1481, 0.2042, 0.5582], ["B", "4e", 0.2806, 0.0421, 0.1359], ["B", "4e", 0.3388, 0.6072, 0.8852], ["B", "4e", 0.4675, 0.6018, 0.7028], ["O", "4e", 0.0121, 0.082, 0.7714], ["O", "4e", 0.0532, 0.211, 0.104], ["O", "4e", 0.08, 0.6716, 0.2193], ["O", "4e", 0.1314, 0.2004, 0.3835], ["O", "4e", 0.1601, 0.4533, 0.1174], ["O", "4e", 0.1861, 0.5324, 0.5225], ["O", "4e", 0.2661, 0.2157, 0.1172], ["O", "4e", 0.2711, 0.0067, 0.2988], ["O", "4e", 0.3102, 0.6643, 0.0194], ["O", "4e", 0.396, 0.001, 0.1072], ["O", "4e", 0.4245, 0.1427, 0.8279], ["O", "4e", 0.4374, 0.8376, 0.3366]], "relaxed_in": "HSEsol", "starting_structure": "a measured one from the Crystallography Open Database", "before_relaxation": {"space_group": "P2_1/c", "cell": {"a": 11.562, "b": 8.581, "c": 8.677, "beta": 102.61}, "sites": [["Zn", "2a", 0, 0, 0], ["H", "4e", 0.1726, 0.133, 0.361], ["H", "4e", 0.201, 0.619, 0.493], ["H", "4e", 0.2822, 0.594, 0.0649], ["H", "4e", 0.3103, 0.233, 0.683], ["H", "4e", 0.4172, 0.1012, 0.911], ["B", "4e", 0.0218, 0.2497, 0.7535], ["B", "4e", 0.0848, 0.5156, 0.2047], ["B", "4e", 0.147, 0.2046, 0.5599], ["B", "4e", 0.2821, 0.0395, 0.1416], ["B", "4e", 0.3512, 0.5973, 0.8976], ["B", "4e", 0.4724, 0.596, 0.7087], ["O", "4e", 0.0118, 0.0806, 0.7706], ["O", "4e", 0.0515, 0.2113, 0.1034], ["O", "4e", 0.0814, 0.6727, 0.2213], ["O", "4e", 0.1302, 0.2005, 0.3848], ["O", "4e", 0.1601, 0.4531, 0.1195], ["O", "4e", 0.1858, 0.5353, 0.5293], ["O", "4e", 0.2643, 0.2136, 0.1195], ["O", "4e", 0.2756, 0.0048, 0.3054], ["O", "4e", 0.3314, 0.6498, 0.037], ["O", "4e", 0.3965, 0.0004, 0.111], ["O", "4e", 0.4225, 0.1394, 0.8262], ["O", "4e", 0.4498, 0.8497, 0.3487]]}}, "values": {"volume_Å3_per_atom": 8.76, "density_g_per_cm3": 2.37, "formation_energy_eV_per_atom": -2.101, "band_gap_eV": 7.83, "least_direct_gap_eV": 7.83, "magnetic_order": "none"}, "measured": ["The calculation began from the structure of COD 1562654 (Yang et al., Journal of Solid State Chemistry, 2013, doi:10.1016/j.jssc.2013.02.017)."], "notes_on_the_results": {"notes": ["Relaxed ZnB₁₂O₁₄(OH)₁₀: space group P2_1/c, 94 atoms in the primitive cell, 8.76 Å³ per atom, 2.37 g/cm³", "Neighbours: Zn has 6 O (2 at 2.05 and 4 at 2.12 Å) [ZnO₆ octahedron, angles 83 to 97°]. H1 has 1 O at 1.02 Å, and faces 1 O at 1.50 Å (O–H···O 174°). H2 has 1 O at 0.97 Å, and faces 1 O at 2.02 Å (O–H···O 160°). H3 and H5 have 1 O at 0.98 Å, and face 1 O at 1.77 to 1.79 Å (O–H···O 171 to 176°). H4 has 1 O at 1.01 Å, and faces 1 O at 1.58 Å (O–H···O 176°). B1, B3 and B4 have 4 O at 1.42 to 1.54 Å. B2, B5 and B6 have 3 O at 1.35 to 1.38 Å. O1 and O2 have 2 B at 1.38 to 1.45 Å (118 to 119° apart) and 1 Zn at 2.05 to 2.12 Å. O3, O5, O8, O10 and O12 have 2 B at 1.35 to 1.46 Å (120 to 122° apart). O4 and O7 have 1 H at 1.01 to 1.02 Å and 2 B at 1.48 to 1.54 Å (B–O–B 124 to 130°). O6 has 1 H at 0.97 Å, 1 B at 1.45 Å and 1 Zn at 2.12 Å (B–O–Zn 127°). O9 and O11 have 1 H at 0.98 Å and 1 B at 1.36 Å.", "The strongest bonds, judged by their lengths, form layers, and the shortest contact between those is H–O at 1.58 Å. Between atoms other than H it is O–O at 2.58 Å.", "DFT ends in this structure both from the starting structure and from a learned potential's guess. Those two relaxations were in r²SCAN, from whose result HSEsol went on.", "Formation energy: −2.101 eV per atom, from hcp Zn (space group P6_3/mmc), H₂ molecules, α-rhombohedral B (space group R-3m) and O₂ molecules.", "Magnetism: no moments.", "r²SCAN had relaxed the crystal to 8.89 Å³ per atom.", "Band gap (HSEsol): 7.83 eV, direct, at Γ. The valence bands are as high at the zone-boundary point k = (0.5, 0, 0), to within 0.01 eV. On this structure r²SCAN's gap is 6.49 eV, and direct. Here k is in the reciprocal axes of the conventional cell."]}, "run_times": {"this_calculation": ["The learned potential PET-MAD, first guess at the structure, which DFT may not use (94 atoms): 59 s on 4 vCPUs (AMD EPYC).", "r²SCAN single point, 4 runs (94 atoms): from 18 s (12 k-points, spin-polarised) to 39 s (54 k-points) on 16 vCPUs, summing to 98 s.", "r²SCAN relaxation, 4 runs (94 atoms): from 18 s (12 k-points, 9 steps) to 44 s (54 k-points, 2 steps) on 16 vCPUs (AMD EPYC), summing to 1.7 min.", "HSEsol relaxation (94 atoms, 6 k-points, 11 steps): 15 min on 32 vCPUs (AMD EPYC).", "r²SCAN single point with band energies, 2 runs (94 atoms, 12 k-points): 18 s (bands at 10 k-points) and 43 s (bands at 50 k-points) on 16 vCPUs.", "HSEsol single point with band energies (94 atoms, 8 k-points, bands at 1 k-point): 7.0 min on 32 vCPUs (AMD EPYC).", "Together these used 13 vCPU-hours."]}}